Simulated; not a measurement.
{"formula": "CaMgIn", "space_group": "P6_3/mmc", "property": "relaxed structure and formation energy", "method": {"name": "r²SCAN", "program": "dft", "known_error": "On alloys and other crystals with few anions or none in our tests, it missed measured formation enthalpies by 0.05 eV per atom and volumes by 1.5% on average. Its competing phases and elements may have used any of our builds. Put on one zero, their energies agreed within 0.13 meV per atom in nine of ten, but about one magnetic run in fifty ended in another state."}, "notes": ["A learned potential took the relaxation's first steps, and DFT finished it. No distortion of lower symmetry was looked for, except any that an order of spins or orbitals brings, so the crystal may be unstable against one.", "The hull is built from a list of measured and predicted phases of these elements, in the same method. Most of those were relaxed by a learned potential and then loosely by DFT, which in a few left the potential's cell as it was.", "The states at the Fermi level are averaged over about 0.1 eV.", "The formation energy is relative to fcc Ca, hcp Mg and tetragonal In."], "caution": "Some of these results are doubtful; see the notes after them.", "structure": {"cell": {"a": 5.057, "c": 7.274}, "sites": [["Ca", "2a", 0, 0, 0], ["Mg", "2c", "1/3", "2/3", 0.25], ["In", "2d", "1/3", "2/3", 0.75]], "relaxed_in": "r²SCAN", "before_relaxation": {"source": "a calculated one from the Alexandria database", "space_group": "P6_3/mmc", "cell": {"a": 5.115, "c": 7.169}, "sites": [["Ca", "2a", 0, 0, 0], ["Mg", "2c", "1/3", "2/3", 0.25], ["In", "2d", "1/3", "2/3", 0.75]]}}, "values": {"formation_energy_eV_per_atom": -0.402, "energy_above_hull_meV_per_atom": 17, "cohesive_energy_eV_per_atom": 2.47, "band_gap_eV": 0.0, "states_at_fermi_level_per_eV_per_atom": 0.41, "unenhanced_sommerfeld_coefficient_mJ_per_K2_per_mol_of_atoms": 0.96, "density_g_per_cm3": 3.69, "volume_Å3_per_atom": 26.85, "magnetic_order": "none", "dimensions_of_bonding": 3, "is_polar": false, "nearest_neighbours_Å": {"Mg–In": 2.92, "Ca–Mg": 3.44}, "neighbours": {"Ca": "6 Mg at 3.44 Å, 6 In at 3.44 Å and 2 Ca at 3.64 Å", "Mg": "5 In (3 at 2.92 and 2 at 3.64 Å) and 6 Ca at 3.44 Å", "In": "5 Mg (3 at 2.92 and 2 at 3.64 Å) and 6 Ca at 3.44 Å"}, "lowest_mixture_of_other_formulas": [{"formula": "Ca3Mg7In4", "space_group": "C2/m", "share_of_atoms": 0.467, "formation_energy_eV_per_atom": -0.296, "structure_is_from": "Alexandria"}, {"formula": "CaIn", "space_group": "I4/mmm", "share_of_atoms": 0.333, "formation_energy_eV_per_atom": -0.586, "structure_is_from": "the Materials Project"}, {"formula": "Ca2Mg3In", "space_group": "P6_3/mmc", "share_of_atoms": 0.2, "formation_energy_eV_per_atom": -0.287, "structure_is_from": "our own calculations"}], "energy_above_that_mixture_meV_per_atom": -11}, "notes_on_the_results": {"notes": ["The crystal lies 17 meV per atom above another structure of this formula, one from OQMD in space group P-62m. That structure has a formation energy of −0.419 eV per atom and 27.2 Å³ per atom, and is listed with 9 atoms in its primitive cell. On its own mesh of k-points, that structure's gap is zero in r²SCAN.", "No lower state came from starting with parallel or opposed spins. The first, coarse run had moments, which died in the relaxation."]}, "run_times": {"relaxation_and_ground_state": ["The learned potential PET-MAD, first guess at the structure, which DFT may not use (6 atoms): 19 s on 4 vCPUs (AMD EPYC).", "r²SCAN single point, 12 runs: from 5 s (6 atoms, 240 k-points, light settings) to 46 s (12 atoms, 120 k-points, spin-polarised, light settings) on 4 vCPUs (Intel Xeon), summing to 2.8 min.", "r²SCAN single point (12 atoms, 144 k-points, spin-polarised, light settings): 22 s on 16 vCPUs (Intel Xeon).", "r²SCAN relaxation, 2 runs (6 atoms, 320 k-points, spin-polarised, 4 steps): 7 to 8 s each on 16 vCPUs (Intel Xeon).", "r²SCAN single point with band energies (6 atoms, 384 k-points, bands at 129 k-points): 14 s on 4 vCPUs (Intel Xeon).", "Together these used 23 vCPU-minutes."]}}